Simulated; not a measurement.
{"material": "amorphous Al₀.₈Zr₀.₂O₁.₆ on 4H-SiC", "family": "amorphous insulators on GaN and silicon carbide", "design": {"channel": "4H-SiC", "host": "Al", "guest": "Zr", "share": 0.2, "nitrogen": 0}, "what": "one periodic stack of amorphous Al₀.₈Zr₀.₂O₁.₆ and 4H-SiC(0001), with two interfaces", "formula": "Al32Zr8C120H24O76Si120", "method": "Quenched from the melt with the learned potential PET-MAD, and partly relaxed in r²SCAN with the channel's inner planes held. The barriers use this stack's line-up, HSE06 edges for the channel, and dielectric-dependent PBE0 edges for the vibrating glass. The channel is two mirrored halves, whose backs are capped with hydrogen and face each other across a gap.", "check_against_measurements": {"summary": "Barriers for holes were compared with 18 photoemission values from three groups, mostly of simple oxides on GaN. A change of insulator within one group's values was 0.63 eV off, against 1.03 eV for predicting no change, but among the metal oxides alone it was hardly better than predicting no change. Barriers for electrons failed the same check (1.6 eV off, no better than no change), and oxynitrides, the interface's own dipole and the other properties are unchecked.", "properties": {"barrier for holes": {"bar": "missed, with an error in a change of 0.63 eV, where 0.5 was allowed and predicting no change gives 1.03", "least_change_taken_as_resolved": "0.65 eV"}}, "failed": {"barrier for electrons": "an error in a change of 1.63 eV, against a bar of 0.50 and 1.60 for predicting no change"}}, "caveats": ["The hybrid's gaps of these glasses can miss those of real films by about 2 eV either way. Silica's is 9.9 eV against a measured 8.9 (Afanas'ev and Stesmans, 2000), and MgO's barriers on GaN are 2.3 eV for holes and 0.1 for electrons, against a measured 1.2 and 2.8 (Supardan and colleagues, 2019)."], "caution": "Some of these results are doubtful; see the notes after them.", "against_photoemission": "This very pair wasn't compared. In the check's Al₂O₃ on 4H-SiC, the insulator's conduction edge over the channel's valence edge is 0.82 eV below one group's measured value, and the barrier for holes is 0.71 eV above one group's measured value. This design may miss by another amount.", "quench_ps": 13.8, "barriers_ev": {"electrons": 1.913, "holes": 1.87}, "r2scan_gap_at_one_k_point_ev": 2.612, "largest_force_left_ev_angstrom": 0.053, "structure_from_learned_potential": {"lattice_angstrom": [[9.228, 5.328, 0.0], [-9.228, 5.328, 0.0], [0.0, 0.0, 43.5]], "sites_fractional": [["Si", 1.0, 0.4989, 0.6306], ["Si", 0.1651, 0.8336, 0.6284], ["Si", 0.9989, 0.9961, 0.6305], ["Si", 0.163, 0.3315, 0.6299], ["Si", 0.3325, 0.6697, 0.6277], ["Si", 0.329, 0.1645, 0.6302], ["Si", 0.495, 0.5041, 0.6328], ["Si", 0.6688, 0.8325, 0.6306], ["Si", 0.4965, 0.9998, 0.6285], ["Si", 0.6624, 0.3259, 0.6308], ["Si", 0.8362, 0.6659, 0.6316], ["Si", 0.8257, 0.1611, 0.6289], ["C", 0.1642, 0.6661, 0.6151], ["C", 0.3302, 0.0001, 0.6145], ["C", 0.1635, 0.1651, 0.6161], ["C", 0.3307, 0.5, 0.6159], ["C", 0.5029, 0.8344, 0.6153], ["C", 0.4966, 0.3357, 0.6179], ["C", 0.6664, 0.664, 0.6175], ["C", 0.8334, 0.9966, 0.6158], ["C", 0.6623, 0.1636, 0.6139], ["C", 0.8319, 0.4975, 0.6174], ["C", 0.9981, 0.8309, 0.6151], ["C", 0.9967, 0.3316, 0.6161], ["Si", 0.1659, 0.6664, 0.5716], ["Si", 0.3328, 0.0004, 0.5716], ["Si", 0.1659, 0.1661, 0.5723], ["Si", 0.3333, 0.4997, 0.5721], ["Si", 0.5014, 0.834, 0.5718], ["Si", 0.4993, 0.3343, 0.573], ["Si", 0.6665, 0.6657, 0.5728], ["Si", 0.8332, 0.9989, 0.5722], ["Si", 0.6658, 0.1662, 0.5715], ["Si", 0.8331, 0.4996, 0.5728], ["Si", 0.9994, 0.8328, 0.5719], ["Si", 0.9994, 0.3333, 0.5722], ["C", 0.1667, 0.5, 0.5578], ["C", 0.3333, 0.8333, 0.5578], ["C", 0.1667, 1.0, 0.5578], ["C", 0.3333, 0.3333, 0.5578], ["C", 0.5, 0.6667, 0.5578], ["C", 0.5, 0.1667, 0.5578], ["C", 0.6667, 0.5, 0.5578], ["C", 0.8333, 0.8333, 0.5578], ["C", 0.6667, 1.0, 0.5578], ["C", 0.8333, 0.3333, 0.5578], ["C", 0.0, 0.6667, 0.5578], ["C", 0.0, 0.1667, 0.5578], ["Si", 0.1667, 0.5, 0.5142], ["Si", 0.3333, 0.8333, 0.5142], ["Si", 0.1667, 1.0, 0.5142], ["Si", 0.3333, 0.3333, 0.5142], ["Si", 0.5, 0.6667, 0.5142], ["Si", 0.5, 0.1667, 0.5142], ["Si", 0.6667, 0.5, 0.5142], ["Si", 0.8333, 0.8333, 0.5142], ["Si", 0.6667, 1.0, 0.5142], ["Si", 0.8333, 0.3333, 0.5142], ["Si", 0.0, 0.6667, 0.5142], ["Si", 0.0, 0.1667, 0.5142], ["C", 0.1667, 0.6667, 0.4997], ["C", 0.3333, 0.0, 0.4997], ["C", 0.1667, 0.1667, 0.4997], ["C", 0.3333, 0.5, 0.4997], ["C", 0.5, 0.8333, 0.4997], ["C", 0.5, 0.3333, 0.4997], ["C", 0.6667, 0.6667, 0.4997], ["C", 0.8333, 0.0, 0.4997], ["C", 0.6667, 0.1667, 0.4997], ["C", 0.8333, 0.5, 0.4997], ["C", 0.0, 0.8333, 0.4997], ["C", 0.0, 0.3333, 0.4997], ["Si", 0.1667, 0.6667, 0.4563], ["Si", 0.3333, 0.0, 0.4563], ["Si", 0.1667, 0.1667, 0.4563], ["Si", 0.3333, 0.5, 0.4563], ["Si", 0.5, 0.8333, 0.4563], ["Si", 0.5, 0.3333, 0.4563], ["Si", 0.6667, 0.6667, 0.4563], ["Si", 0.8333, 0.0, 0.4563], ["Si", 0.6667, 0.1667, 0.4563], ["Si", 0.8333, 0.5, 0.4563], ["Si", 0.0, 0.8333, 0.4563], ["Si", 0.0, 0.3333, 0.4563], ["C", 1.0, 0.5, 0.442], ["C", 0.1667, 0.8333, 0.442], ["C", 0.0, 0.0, 0.442], ["C", 0.1667, 0.3333, 0.442], ["C", 0.3333, 0.6667, 0.442], ["C", 0.3333, 0.1667, 0.442], ["C", 0.5, 0.5, 0.442], ["C", 0.6667, 0.8333, 0.442], ["C", 0.5, 1.0, 0.442], ["C", 0.6667, 0.3333, 0.442], ["C", 0.8333, 0.6667, 0.442], ["C", 0.8333, 0.1667, 0.442], ["Si", 1.0, 0.5, 0.3985], ["Si", 0.1667, 0.8333, 0.3985], ["Si", 0.0, 0.0, 0.3985], ["Si", 0.1667, 0.3333, 0.3985], ["Si", 0.3333, 0.6667, 0.3985], ["Si", 0.3333, 0.1667, 0.3985], ["Si", 0.5, 0.5, 0.3985], ["Si", 0.6667, 0.8333, 0.3985], ["Si", 0.5, 1.0, 0.3985], ["Si", 0.6667, 0.3333, 0.3985], ["Si", 0.8333, 0.6667, 0.3985], ["Si", 0.8333, 0.1667, 0.3985], ["C", 0.1667, 0.6667, 0.384], ["C", 0.3333, 0.0, 0.384], ["C", 0.1667, 0.1667, 0.384], ["C", 0.3333, 0.5, 0.384], ["C", 0.5, 0.8333, 0.384], ["C", 0.5, 0.3333, 0.384], ["C", 0.6667, 0.6667, 0.384], ["C", 0.8333, 0.0, 0.384], ["C", 0.6667, 0.1667, 0.384], ["C", 0.8333, 0.5, 0.384], ["C", 0.0, 0.8333, 0.384], ["C", 0.0, 0.3333, 0.384], ["H", 0.1667, 0.6667, 0.3594], ["H", 0.3333, 0.0, 0.3594], ["H", 0.1667, 0.1667, 0.3594], ["H", 0.3333, 0.5, 0.3594], ["H", 0.5, 0.8333, 0.3594], ["H", 0.5, 0.3333, 0.3594], ["H", 0.6667, 0.6667, 0.3594], ["H", 0.8333, 0.0, 0.3594], ["H", 0.6667, 0.1667, 0.3594], ["H", 0.8333, 0.5, 0.3594], ["H", 0.0, 0.8333, 0.3594], ["H", 0.0, 0.3333, 0.3594], ["Si", 0.9999, 0.5029, 0.0003], ["Si", 0.1658, 0.8364, 0.9997], ["Si", 0.0027, 0.0047, 0.9993], ["Si", 0.166, 0.3349, 0.9996], ["Si", 0.3341, 0.6695, 0.9995], ["Si", 0.3428, 0.1741, 0.997], ["Si", 0.4999, 0.5028, 0.9991], ["Si", 0.6678, 0.8322, 0.9996], ["Si", 0.5003, 0.0052, 0.9995], ["Si", 0.6706, 0.3359, 0.0004], ["Si", 0.8358, 0.6709, 0.0005], ["Si", 0.8376, 0.172, 0.9997], ["C", 0.1685, 0.6702, 0.0138], ["C", 0.3334, 0.0035, 0.0136], ["C", 0.1715, 0.1691, 0.0129], ["C", 0.3339, 0.5028, 0.0138], ["C", 0.5022, 0.8367, 0.0132], ["C", 0.5037, 0.3385, 0.0137], ["C", 0.6668, 0.6674, 0.0143], ["C", 0.8339, 0.0015, 0.0133], ["C", 0.6684, 0.1678, 0.0145], ["C", 0.8341, 0.5038, 0.0149], ["C", 0.0014, 0.8379, 0.0145], ["C", 0.0016, 0.3368, 0.015], ["Si", 0.1671, 0.6671, 0.0577], ["Si", 0.3331, 0.001, 0.0574], ["Si", 0.1679, 0.1667, 0.0571], ["Si", 0.3332, 0.5004, 0.0576], ["Si", 0.5006, 0.8341, 0.0575], ["Si", 0.5004, 0.3342, 0.0575], ["Si", 0.6665, 0.6664, 0.0579], ["Si", 0.8333, 0.0002, 0.0575], ["Si", 0.6669, 0.1667, 0.0578], ["Si", 0.8332, 0.5005, 0.058], ["Si", 0.0006, 0.8345, 0.0579], ["Si", 0.0003, 0.334, 0.058], ["C", 0.1667, 0.5, 0.0722], ["C", 0.3333, 0.8333, 0.0722], ["C", 0.1667, 1.0, 0.0722], ["C", 0.3333, 0.3333, 0.0722], ["C", 0.5, 0.6667, 0.0722], ["C", 0.5, 0.1667, 0.0722], ["C", 0.6667, 0.5, 0.0722], ["C", 0.8333, 0.8333, 0.0722], ["C", 0.6667, 1.0, 0.0722], ["C", 0.8333, 0.3333, 0.0722], ["C", 0.0, 0.6667, 0.0722], ["C", 0.0, 0.1667, 0.0722], ["Si", 0.1667, 0.5, 0.1158], ["Si", 0.3333, 0.8333, 0.1158], ["Si", 0.1667, 1.0, 0.1158], ["Si", 0.3333, 0.3333, 0.1158], ["Si", 0.5, 0.6667, 0.1158], ["Si", 0.5, 0.1667, 0.1158], ["Si", 0.6667, 0.5, 0.1158], ["Si", 0.8333, 0.8333, 0.1158], ["Si", 0.6667, 1.0, 0.1158], ["Si", 0.8333, 0.3333, 0.1158], ["Si", 0.0, 0.6667, 0.1158], ["Si", 0.0, 0.1667, 0.1158], ["C", 0.1667, 0.6667, 0.1303], ["C", 0.3333, 0.0, 0.1303], ["C", 0.1667, 0.1667, 0.1303], ["C", 0.3333, 0.5, 0.1303], ["C", 0.5, 0.8333, 0.1303], ["C", 0.5, 0.3333, 0.1303], ["C", 0.6667, 0.6667, 0.1303], ["C", 0.8333, 0.0, 0.1303], ["C", 0.6667, 0.1667, 0.1303], ["C", 0.8333, 0.5, 0.1303], ["C", 0.0, 0.8333, 0.1303], ["C", 0.0, 0.3333, 0.1303], ["Si", 0.1667, 0.6667, 0.1737], ["Si", 0.3333, 0.0, 0.1737], ["Si", 0.1667, 0.1667, 0.1737], ["Si", 0.3333, 0.5, 0.1737], ["Si", 0.5, 0.8333, 0.1737], ["Si", 0.5, 0.3333, 0.1737], ["Si", 0.6667, 0.6667, 0.1737], ["Si", 0.8333, 0.0, 0.1737], ["Si", 0.6667, 0.1667, 0.1737], ["Si", 0.8333, 0.5, 0.1737], ["Si", 0.0, 0.8333, 0.1737], ["Si", 0.0, 0.3333, 0.1737], ["C", 1.0, 0.5, 0.188], ["C", 0.1667, 0.8333, 0.188], ["C", 0.0, 0.0, 0.188], ["C", 0.1667, 0.3333, 0.188], ["C", 0.3333, 0.6667, 0.188], ["C", 0.3333, 0.1667, 0.188], ["C", 0.5, 0.5, 0.188], ["C", 0.6667, 0.8333, 0.188], ["C", 0.5, 1.0, 0.188], ["C", 0.6667, 0.3333, 0.188], ["C", 0.8333, 0.6667, 0.188], ["C", 0.8333, 0.1667, 0.188], ["Si", 1.0, 0.5, 0.2315], ["Si", 0.1667, 0.8333, 0.2315], ["Si", 0.0, 0.0, 0.2315], ["Si", 0.1667, 0.3333, 0.2315], ["Si", 0.3333, 0.6667, 0.2315], ["Si", 0.3333, 0.1667, 0.2315], ["Si", 0.5, 0.5, 0.2315], ["Si", 0.6667, 0.8333, 0.2315], ["Si", 0.5, 1.0, 0.2315], ["Si", 0.6667, 0.3333, 0.2315], ["Si", 0.8333, 0.6667, 0.2315], ["Si", 0.8333, 0.1667, 0.2315], ["C", 0.1667, 0.6667, 0.246], ["C", 0.3333, 0.0, 0.246], ["C", 0.1667, 0.1667, 0.246], ["C", 0.3333, 0.5, 0.246], ["C", 0.5, 0.8333, 0.246], ["C", 0.5, 0.3333, 0.246], ["C", 0.6667, 0.6667, 0.246], ["C", 0.8333, 0.0, 0.246], ["C", 0.6667, 0.1667, 0.246], ["C", 0.8333, 0.5, 0.246], ["C", 0.0, 0.8333, 0.246], ["C", 0.0, 0.3333, 0.246], ["H", 0.1667, 0.6667, 0.2706], ["H", 0.3333, 0.0, 0.2706], ["H", 0.1667, 0.1667, 0.2706], ["H", 0.3333, 0.5, 0.2706], ["H", 0.5, 0.8333, 0.2706], ["H", 0.5, 0.3333, 0.2706], ["H", 0.6667, 0.6667, 0.2706], ["H", 0.8333, 0.0, 0.2706], ["H", 0.6667, 0.1667, 0.2706], ["H", 0.8333, 0.5, 0.2706], ["H", 0.0, 0.8333, 0.2706], ["H", 0.0, 0.3333, 0.2706], ["O", 0.1656, 0.1488, 0.7169], ["O", 0.4051, 0.0271, 0.9059], ["Al", 0.3242, 0.8339, 0.6895], ["O", 0.0615, 0.8207, 0.8582], ["Al", 0.8392, 0.8573, 0.94], ["O", 0.456, 0.8108, 0.714], ["O", 0.5942, 0.2405, 0.8478], ["Al", 0.0989, 0.535, 0.8386], ["O", 0.651, 0.2964, 0.6669], ["O", 0.189, 0.7105, 0.8226], ["Zr", 0.7242, 0.4114, 0.8785], ["O", 0.3426, 0.6923, 0.6652], ["O", 0.8646, 0.4991, 0.916], ["O", 0.1699, 0.7044, 0.7157], ["Al", 0.614, 0.755, 0.82], ["O", 0.9512, 0.2599, 0.7145], ["O", 0.8507, 0.1172, 0.8114], ["O", 0.812, 0.3222, 0.7876], ["O", 0.3252, 0.1247, 0.8563], ["Al", 0.3784, 0.7786, 0.8145], ["Al", 0.8702, 0.4793, 0.7621], ["O", 0.1304, 0.6915, 0.9133], ["O", 0.6359, 0.4962, 0.855], ["O", 0.9128, 0.7913, 0.9116], ["Al", 0.4763, 0.3311, 0.8401], ["O", 0.5183, 0.3267, 0.7094], ["Al", 0.3634, 0.5419, 0.8695], ["O", 0.9819, 0.5034, 0.9633], ["O", 0.6193, 0.1094, 0.7179], ["Al", 0.077, 0.4071, 0.6924], ["O", 0.5756, 0.8863, 0.8041], ["Zr", 0.4233, 0.947, 0.7506], ["O", 0.0245, 0.1873, 0.7692], ["O", 0.9372, 0.4823, 0.8609], ["Al", 0.1716, 0.0061, 0.693], ["O", 0.6242, 0.0332, 0.8651], ["Al", 0.527, 0.1845, 0.9365], ["O", 0.6226, 0.648, 0.7893], ["O", 0.4732, 0.9932, 0.6658], ["Al", 0.9534, 0.0406, 0.7971], ["O", 0.84, 0.989, 0.7154], ["O", 0.4771, 0.5278, 0.6718], ["O", 0.6671, 0.8078, 0.9607], ["Al", 0.8404, 0.3366, 0.9409], ["O", 0.6888, 0.1902, 0.9163], ["Al", 0.2109, 0.6047, 0.7448], ["O", 0.3173, 0.1531, 0.6681], ["O", 0.4389, 0.6682, 0.8379], ["Al", 0.4263, 0.3917, 0.9278], ["O", 0.3799, 0.1965, 0.9599], ["Zr", 0.0345, 0.1924, 0.9281], ["Zr", 0.3393, 0.3569, 0.7074], ["Al", 0.2356, 0.208, 0.8753], ["O", 0.8604, 0.5124, 0.7183], ["O", 0.8543, 0.1905, 0.9623], ["O", 0.0219, 0.8464, 0.7152], ["Al", 0.7732, 0.6956, 0.7646], ["O", 0.0419, 0.4787, 0.76], ["O", 0.7242, 0.6819, 0.722], ["Al", 0.5175, 0.1618, 0.6927], ["O", 0.509, 0.8395, 0.9159], ["O", 0.4431, 0.3207, 0.8021], ["Al", 0.9739, 0.6773, 0.9354], ["O", 0.4923, 0.5147, 0.9608], ["O", 0.8583, 0.6801, 0.6699], ["O", 0.9102, 0.8927, 0.7697], ["O", 0.6685, 0.8162, 0.6695], ["O", 0.9872, 0.0046, 0.9608], ["Al", 0.467, 0.0675, 0.8663], ["O", 0.5358, 0.0902, 0.7793], ["Al", 0.7736, 0.1116, 0.7036], ["O", 0.3452, 0.3749, 0.8573], ["Zr", 0.1955, 0.9235, 0.8247], ["O", 0.7713, 0.8314, 0.8409], ["O", 0.0493, 0.1098, 0.8817], ["O", 0.3365, 0.7407, 0.7711], ["O", 0.1676, 0.8333, 0.667], ["O", 0.1631, 0.3372, 0.6676], ["Al", 0.0001, 0.6603, 0.6959], ["O", 0.3358, 0.0006, 0.7113], ["Al", 0.496, 0.6862, 0.9385], ["O", 0.4169, 0.4522, 0.7454], ["Al", 0.0035, 0.1377, 0.731], ["O", 0.002, 0.9764, 0.6683], ["O", 0.9858, 0.3421, 0.9144], ["Al", 0.0432, 0.5133, 0.8962], ["O", 0.4478, 0.5598, 0.9073], ["Zr", 0.325, 0.8444, 0.931], ["O", 0.0642, 0.0164, 0.8229], ["O", 0.235, 0.4928, 0.7158], ["Al", 0.492, 0.7039, 0.6881], ["Al", 0.8432, 0.8362, 0.696], ["O", 0.6785, 0.322, 0.963], ["O", 0.1557, 0.8256, 0.9617], ["Al", 0.6834, 0.4891, 0.7189], ["Al", 0.6676, 0.0137, 0.9033], ["O", 0.2189, 0.9283, 0.7742], ["O", 0.017, 0.5106, 0.6692], ["O", 0.2514, 0.2667, 0.914], ["O", 0.8164, 0.9847, 0.9136], ["Zr", 0.6615, 0.1082, 0.8156], ["O", 0.4022, 0.9527, 0.8325], ["O", 0.3501, 0.6842, 0.9611], ["O", 0.8083, 0.1444, 0.665], ["O", 0.1019, 0.4071, 0.8162], ["Al", 0.9799, 0.3175, 0.7877], ["Al", 0.5192, 0.4572, 0.7772], ["O", 0.4856, 0.0124, 0.9618], ["O", 0.1588, 0.3252, 0.9627], ["O", 0.8484, 0.6928, 0.9628], ["O", 0.683, 0.4791, 0.76], ["Zr", 0.935, 0.8985, 0.8685], ["Al", 0.049, 0.8479, 0.7572], ["O", 0.9313, 0.6709, 0.7703], ["O", 0.1973, 0.5391, 0.8736], ["O", 0.5425, 0.3339, 0.9111]]}, "structure_after_r2scan": {"lattice_angstrom": [[9.228, 5.328, 0.0], [-9.228, 5.328, 0.0], [0.0, 0.0, 43.5]], "sites_fractional": [["Si", 0.0007, 0.4985, 0.6306], ["Si", 0.1656, 0.8333, 0.6284], ["Si", 0.9995, 0.9961, 0.6306], ["Si", 0.1635, 0.331, 0.63], ["Si", 0.3326, 0.6694, 0.6278], ["Si", 0.3299, 0.1648, 0.6302], ["Si", 0.4956, 0.5037, 0.6327], ["Si", 0.6689, 0.8321, 0.6307], ["Si", 0.4973, 0.9996, 0.6287], ["Si", 0.6632, 0.326, 0.631], ["Si", 0.8367, 0.6658, 0.6316], ["Si", 0.8264, 0.1611, 0.6293], ["C", 0.1646, 0.6659, 0.6151], ["C", 0.3309, 1.0, 0.6146], ["C", 0.1641, 0.165, 0.6161], ["C", 0.331, 0.4999, 0.6159], ["C", 0.503, 0.8341, 0.6153], ["C", 0.4975, 0.3355, 0.6178], ["C", 0.667, 0.6641, 0.6174], ["C", 0.8336, 0.9967, 0.6161], ["C", 0.6632, 0.1637, 0.6141], ["C", 0.8324, 0.4974, 0.6175], ["C", 0.9987, 0.831, 0.6151], ["C", 0.997, 0.3311, 0.6162], ["Si", 0.1659, 0.6663, 0.5718], ["Si", 0.3328, 0.0003, 0.5717], ["Si", 0.1659, 0.166, 0.5724], ["Si", 0.3332, 0.4997, 0.5722], ["Si", 0.5015, 0.8341, 0.5719], ["Si", 0.4994, 0.3342, 0.5731], ["Si", 0.6667, 0.6657, 0.5729], ["Si", 0.8332, 0.9989, 0.5724], ["Si", 0.6658, 0.166, 0.5717], ["Si", 0.8332, 0.4994, 0.573], ["Si", 0.9996, 0.8328, 0.572], ["Si", 0.9993, 0.3331, 0.5724], ["C", 0.1667, 0.5, 0.5578], ["C", 0.3333, 0.8333, 0.5578], ["C", 0.1667, 1.0, 0.5578], ["C", 0.3333, 0.3333, 0.5578], ["C", 0.5, 0.6667, 0.5578], ["C", 0.5, 0.1667, 0.5578], ["C", 0.6667, 0.5, 0.5578], ["C", 0.8333, 0.8333, 0.5578], ["C", 0.6667, 1.0, 0.5578], ["C", 0.8333, 0.3333, 0.5578], ["C", 0.0, 0.6667, 0.5578], ["C", 0.0, 0.1667, 0.5578], ["Si", 0.1667, 0.5, 0.5142], ["Si", 0.3333, 0.8333, 0.5142], ["Si", 0.1667, 1.0, 0.5142], ["Si", 0.3333, 0.3333, 0.5142], ["Si", 0.5, 0.6667, 0.5142], ["Si", 0.5, 0.1667, 0.5142], ["Si", 0.6667, 0.5, 0.5142], ["Si", 0.8333, 0.8333, 0.5142], ["Si", 0.6667, 1.0, 0.5142], ["Si", 0.8333, 0.3333, 0.5142], ["Si", 0.0, 0.6667, 0.5142], ["Si", 0.0, 0.1667, 0.5142], ["C", 0.1667, 0.6667, 0.4997], ["C", 0.3333, 0.0, 0.4997], ["C", 0.1667, 0.1667, 0.4997], ["C", 0.3333, 0.5, 0.4997], ["C", 0.5, 0.8333, 0.4997], ["C", 0.5, 0.3333, 0.4997], ["C", 0.6667, 0.6667, 0.4997], ["C", 0.8333, 0.0, 0.4997], ["C", 0.6667, 0.1667, 0.4997], ["C", 0.8333, 0.5, 0.4997], ["C", 0.0, 0.8333, 0.4997], ["C", 0.0, 0.3333, 0.4997], ["Si", 0.1667, 0.6667, 0.4563], ["Si", 0.3333, 0.0, 0.4563], ["Si", 0.1667, 0.1667, 0.4563], ["Si", 0.3333, 0.5, 0.4563], ["Si", 0.5, 0.8333, 0.4563], ["Si", 0.5, 0.3333, 0.4563], ["Si", 0.6667, 0.6667, 0.4563], ["Si", 0.8333, 0.0, 0.4563], ["Si", 0.6667, 0.1667, 0.4563], ["Si", 0.8333, 0.5, 0.4563], ["Si", 0.0, 0.8333, 0.4563], ["Si", 0.0, 0.3333, 0.4563], ["C", 1.0, 0.5, 0.442], ["C", 0.1667, 0.8333, 0.442], ["C", 0.0, 0.0, 0.442], ["C", 0.1667, 0.3333, 0.442], ["C", 0.3333, 0.6667, 0.442], ["C", 0.3333, 0.1667, 0.442], ["C", 0.5, 0.5, 0.442], ["C", 0.6667, 0.8333, 0.442], ["C", 0.5, 1.0, 0.442], ["C", 0.6667, 0.3333, 0.442], ["C", 0.8333, 0.6667, 0.442], ["C", 0.8333, 0.1667, 0.442], ["Si", 1.0, 0.5, 0.3985], ["Si", 0.1667, 0.8333, 0.3985], ["Si", 0.0, 0.0, 0.3985], ["Si", 0.1667, 0.3333, 0.3985], ["Si", 0.3333, 0.6667, 0.3985], ["Si", 0.3333, 0.1667, 0.3985], ["Si", 0.5, 0.5, 0.3985], ["Si", 0.6667, 0.8333, 0.3985], ["Si", 0.5, 1.0, 0.3985], ["Si", 0.6667, 0.3333, 0.3985], ["Si", 0.8333, 0.6667, 0.3985], ["Si", 0.8333, 0.1667, 0.3985], ["C", 0.1667, 0.6667, 0.384], ["C", 0.3333, 0.0, 0.384], ["C", 0.1667, 0.1667, 0.384], ["C", 0.3333, 0.5, 0.384], ["C", 0.5, 0.8333, 0.384], ["C", 0.5, 0.3333, 0.384], ["C", 0.6667, 0.6667, 0.384], ["C", 0.8333, 0.0, 0.384], ["C", 0.6667, 0.1667, 0.384], ["C", 0.8333, 0.5, 0.384], ["C", 0.0, 0.8333, 0.384], ["C", 0.0, 0.3333, 0.384], ["H", 0.1667, 0.6667, 0.3594], ["H", 0.3333, 0.0, 0.3594], ["H", 0.1667, 0.1667, 0.3594], ["H", 0.3333, 0.5, 0.3594], ["H", 0.5, 0.8333, 0.3594], ["H", 0.5, 0.3333, 0.3594], ["H", 0.6667, 0.6667, 0.3594], ["H", 0.8333, 0.0, 0.3594], ["H", 0.6667, 0.1667, 0.3594], ["H", 0.8333, 0.5, 0.3594], ["H", 0.0, 0.8333, 0.3594], ["H", 0.0, 0.3333, 0.3594], ["Si", 0.9992, 0.501, 0.0005], ["Si", 0.1655, 0.834, 0.9999], ["Si", 0.0021, 0.0024, 0.9997], ["Si", 0.1655, 0.3328, 0.9996], ["Si", 0.3339, 0.6671, 0.9998], ["Si", 0.3424, 0.1728, 0.9973], ["Si", 0.4998, 0.5007, 0.9997], ["Si", 0.6673, 0.8299, 0.9998], ["Si", 0.4997, 0.0028, 0.9998], ["Si", 0.6703, 0.3335, 0.0005], ["Si", 0.835, 0.6684, 0.0009], ["Si", 0.8371, 0.1698, 0.0], ["C", 0.1682, 0.6681, 0.0139], ["C", 0.333, 0.002, 0.0136], ["C", 0.171, 0.1674, 0.013], ["C", 0.3333, 0.5007, 0.0139], ["C", 0.502, 0.8349, 0.0132], ["C", 0.5038, 0.3368, 0.0139], ["C", 0.6666, 0.6656, 0.0146], ["C", 0.8333, 0.9996, 0.0135], ["C", 0.6678, 0.1657, 0.0146], ["C", 0.8335, 0.5017, 0.015], ["C", 0.0012, 0.8359, 0.0146], ["C", 0.0016, 0.3355, 0.0151], ["Si", 0.167, 0.6666, 0.0576], ["Si", 0.3328, 0.0007, 0.0573], ["Si", 0.1678, 0.1663, 0.0571], ["Si", 0.3329, 0.4999, 0.0575], ["Si", 0.5007, 0.8339, 0.0574], ["Si", 0.5005, 0.334, 0.0575], ["Si", 0.6664, 0.666, 0.0579], ["Si", 0.8329, 0.9997, 0.0575], ["Si", 0.6668, 0.1662, 0.0578], ["Si", 0.8329, 0.5001, 0.058], ["Si", 0.0006, 0.8342, 0.0579], ["Si", 0.0003, 0.3339, 0.0579], ["C", 0.1667, 0.5, 0.0722], ["C", 0.3333, 0.8333, 0.0722], ["C", 0.1667, 1.0, 0.0722], ["C", 0.3333, 0.3333, 0.0722], ["C", 0.5, 0.6667, 0.0722], ["C", 0.5, 0.1667, 0.0722], ["C", 0.6667, 0.5, 0.0722], ["C", 0.8333, 0.8333, 0.0722], ["C", 0.6667, 1.0, 0.0722], ["C", 0.8333, 0.3333, 0.0722], ["C", 0.0, 0.6667, 0.0722], ["C", 0.0, 0.1667, 0.0722], ["Si", 0.1667, 0.5, 0.1158], ["Si", 0.3333, 0.8333, 0.1158], ["Si", 0.1667, 1.0, 0.1158], ["Si", 0.3333, 0.3333, 0.1158], ["Si", 0.5, 0.6667, 0.1158], ["Si", 0.5, 0.1667, 0.1158], ["Si", 0.6667, 0.5, 0.1158], ["Si", 0.8333, 0.8333, 0.1158], ["Si", 0.6667, 1.0, 0.1158], ["Si", 0.8333, 0.3333, 0.1158], ["Si", 0.0, 0.6667, 0.1158], ["Si", 0.0, 0.1667, 0.1158], ["C", 0.1667, 0.6667, 0.1303], ["C", 0.3333, 0.0, 0.1303], ["C", 0.1667, 0.1667, 0.1303], ["C", 0.3333, 0.5, 0.1303], ["C", 0.5, 0.8333, 0.1303], ["C", 0.5, 0.3333, 0.1303], ["C", 0.6667, 0.6667, 0.1303], ["C", 0.8333, 0.0, 0.1303], ["C", 0.6667, 0.1667, 0.1303], ["C", 0.8333, 0.5, 0.1303], ["C", 0.0, 0.8333, 0.1303], ["C", 0.0, 0.3333, 0.1303], ["Si", 0.1667, 0.6667, 0.1737], ["Si", 0.3333, 0.0, 0.1737], ["Si", 0.1667, 0.1667, 0.1737], ["Si", 0.3333, 0.5, 0.1737], ["Si", 0.5, 0.8333, 0.1737], ["Si", 0.5, 0.3333, 0.1737], ["Si", 0.6667, 0.6667, 0.1737], ["Si", 0.8333, 0.0, 0.1737], ["Si", 0.6667, 0.1667, 0.1737], ["Si", 0.8333, 0.5, 0.1737], ["Si", 0.0, 0.8333, 0.1737], ["Si", 0.0, 0.3333, 0.1737], ["C", 1.0, 0.5, 0.188], ["C", 0.1667, 0.8333, 0.188], ["C", 0.0, 0.0, 0.188], ["C", 0.1667, 0.3333, 0.188], ["C", 0.3333, 0.6667, 0.188], ["C", 0.3333, 0.1667, 0.188], ["C", 0.5, 0.5, 0.188], ["C", 0.6667, 0.8333, 0.188], ["C", 0.5, 1.0, 0.188], ["C", 0.6667, 0.3333, 0.188], ["C", 0.8333, 0.6667, 0.188], ["C", 0.8333, 0.1667, 0.188], ["Si", 1.0, 0.5, 0.2315], ["Si", 0.1667, 0.8333, 0.2315], ["Si", 0.0, 0.0, 0.2315], ["Si", 0.1667, 0.3333, 0.2315], ["Si", 0.3333, 0.6667, 0.2315], ["Si", 0.3333, 0.1667, 0.2315], ["Si", 0.5, 0.5, 0.2315], ["Si", 0.6667, 0.8333, 0.2315], ["Si", 0.5, 1.0, 0.2315], ["Si", 0.6667, 0.3333, 0.2315], ["Si", 0.8333, 0.6667, 0.2315], ["Si", 0.8333, 0.1667, 0.2315], ["C", 0.1667, 0.6667, 0.246], ["C", 0.3333, 0.0, 0.246], ["C", 0.1667, 0.1667, 0.246], ["C", 0.3333, 0.5, 0.246], ["C", 0.5, 0.8333, 0.246], ["C", 0.5, 0.3333, 0.246], ["C", 0.6667, 0.6667, 0.246], ["C", 0.8333, 0.0, 0.246], ["C", 0.6667, 0.1667, 0.246], ["C", 0.8333, 0.5, 0.246], ["C", 0.0, 0.8333, 0.246], ["C", 0.0, 0.3333, 0.246], ["H", 0.1667, 0.6667, 0.2706], ["H", 0.3333, 0.0, 0.2706], ["H", 0.1667, 0.1667, 0.2706], ["H", 0.3333, 0.5, 0.2706], ["H", 0.5, 0.8333, 0.2706], ["H", 0.5, 0.3333, 0.2706], ["H", 0.6667, 0.6667, 0.2706], ["H", 0.8333, 0.0, 0.2706], ["H", 0.6667, 0.1667, 0.2706], ["H", 0.8333, 0.5, 0.2706], ["H", 0.0, 0.8333, 0.2706], ["H", 0.0, 0.3333, 0.2706], ["O", 0.1677, 0.1473, 0.7171], ["O", 0.4047, 0.0205, 0.9063], ["Al", 0.3271, 0.8354, 0.6894], ["O", 0.0591, 0.8057, 0.8588], ["Al", 0.8397, 0.851, 0.9407], ["O", 0.4557, 0.8081, 0.7142], ["O", 0.589, 0.2283, 0.8481], ["Al", 0.096, 0.5214, 0.8385], ["O", 0.652, 0.2982, 0.6671], ["O", 0.1861, 0.6963, 0.8222], ["Zr", 0.7208, 0.4003, 0.8785], ["O", 0.3435, 0.6924, 0.6654], ["O", 0.8627, 0.4918, 0.9159], ["O", 0.1733, 0.7059, 0.7156], ["Al", 0.6111, 0.7389, 0.8221], ["O", 0.9551, 0.2596, 0.7149], ["O", 0.8474, 0.0962, 0.8124], ["O", 0.8213, 0.3205, 0.786], ["O", 0.3199, 0.1103, 0.8565], ["Al", 0.3772, 0.7663, 0.8149], ["Al", 0.8754, 0.4787, 0.7617], ["O", 0.1302, 0.6824, 0.9139], ["O", 0.632, 0.4833, 0.8549], ["O", 0.917, 0.7877, 0.9125], ["Al", 0.473, 0.3186, 0.8399], ["O", 0.5201, 0.3254, 0.7098], ["Al", 0.3587, 0.5275, 0.8702], ["O", 0.9795, 0.5013, 0.9634], ["O", 0.6216, 0.1106, 0.7181], ["Al", 0.0801, 0.4065, 0.6924], ["O", 0.5747, 0.8715, 0.8068], ["Zr", 0.4233, 0.9462, 0.7512], ["O", 0.0277, 0.1858, 0.7692], ["O", 0.9347, 0.4708, 0.8609], ["Al", 0.173, 0.0054, 0.6927], ["O", 0.6235, 0.0247, 0.8659], ["Al", 0.5271, 0.1781, 0.9368], ["O", 0.6281, 0.6422, 0.7902], ["O", 0.4748, 0.9934, 0.666], ["Al", 0.9608, 0.0385, 0.7967], ["O", 0.841, 0.988, 0.7154], ["O", 0.4782, 0.5269, 0.6717], ["O", 0.6662, 0.8023, 0.9611], ["Al", 0.8394, 0.3309, 0.9411], ["O", 0.688, 0.1828, 0.9167], ["Al", 0.2204, 0.6092, 0.7438], ["O", 0.3184, 0.1536, 0.6682], ["O", 0.4324, 0.6504, 0.8382], ["Al", 0.4217, 0.3783, 0.9296], ["O", 0.3814, 0.1977, 0.9601], ["Zr", 0.0326, 0.1852, 0.9285], ["Zr", 0.3419, 0.3552, 0.7074], ["Al", 0.2331, 0.1953, 0.876], ["O", 0.8652, 0.5135, 0.7181], ["O", 0.8536, 0.187, 0.9628], ["O", 0.024, 0.8452, 0.715], ["Al", 0.7762, 0.6931, 0.7647], ["O", 0.052, 0.4834, 0.7593], ["O", 0.7271, 0.6805, 0.7222], ["Al", 0.5194, 0.1613, 0.6927], ["O", 0.5082, 0.8317, 0.9164], ["O", 0.4429, 0.3145, 0.8018], ["Al", 0.9733, 0.6683, 0.9363], ["O", 0.4915, 0.5101, 0.9613], ["O", 0.8593, 0.68, 0.6699], ["O", 0.9148, 0.8913, 0.7691], ["O", 0.6683, 0.8148, 0.6696], ["O", 0.9867, 0.0, 0.9614], ["Al", 0.4633, 0.0561, 0.8665], ["O", 0.5397, 0.0782, 0.781], ["Al", 0.776, 0.1127, 0.7038], ["O", 0.3421, 0.3613, 0.8579], ["Zr", 0.1909, 0.906, 0.8254], ["O", 0.757, 0.8073, 0.8462], ["O", 0.047, 0.099, 0.8823], ["O", 0.3421, 0.7404, 0.7712], ["O", 0.1682, 0.8328, 0.6671], ["O", 0.1633, 0.335, 0.6677], ["Al", 0.0037, 0.6616, 0.6954], ["O", 0.3374, 0.0017, 0.7112], ["Al", 0.4938, 0.6768, 0.9389], ["O", 0.4202, 0.4511, 0.7455], ["Al", 0.0049, 0.1344, 0.7309], ["O", 0.003, 0.976, 0.6684], ["O", 0.9846, 0.3357, 0.9149], ["Al", 0.0407, 0.5052, 0.8962], ["O", 0.442, 0.548, 0.908], ["Zr", 0.3237, 0.8375, 0.9314], ["O", 0.0572, 0.9982, 0.8234], ["O", 0.2412, 0.4943, 0.7152], ["Al", 0.4916, 0.7019, 0.6881], ["Al", 0.8445, 0.8345, 0.6958], ["O", 0.6782, 0.3174, 0.9631], ["O", 0.1557, 0.821, 0.9619], ["Al", 0.6869, 0.4878, 0.7188], ["Al", 0.6668, 0.0056, 0.9041], ["O", 0.2213, 0.9239, 0.774], ["O", 0.0198, 0.5104, 0.6693], ["O", 0.2483, 0.2555, 0.9145], ["O", 0.8157, 0.9793, 0.9148], ["Zr", 0.6642, 0.0911, 0.8174], ["O", 0.3967, 0.9355, 0.8339], ["O", 0.3499, 0.6801, 0.9615], ["O", 0.8096, 0.1453, 0.6654], ["O", 0.1006, 0.3941, 0.8163], ["Al", 0.9906, 0.324, 0.7854], ["Al", 0.5224, 0.4522, 0.7772], ["O", 0.4841, 0.0085, 0.962], ["O", 0.1597, 0.3213, 0.9627], ["O", 0.8472, 0.6878, 0.9632], ["O", 0.6867, 0.4764, 0.7598], ["Zr", 0.9345, 0.8876, 0.8692], ["Al", 0.0524, 0.845, 0.7567], ["O", 0.9348, 0.6694, 0.7706], ["O", 0.1935, 0.5273, 0.8738], ["O", 0.5407, 0.3262, 0.9115]]}, "definitions": "The barrier for holes is the channel's valence edge less the insulator's, and that for electrons is the insulator's conduction edge less the channel's. By our own rule, the glass's valence edge passes over one filled level for every 20 anions, which in oxides usually puts it 0.2 to 0.7 eV under the highest, and with nitrogen can put it further. Its conduction edge passes over up to as many empty levels that are spread over fewer than ten atoms.", "notes_on_the_results": {"known_limit": "Against 12 measured cases on GaN and SiC, ten of this method's conduction edges were within about 0.8 eV, as often high as low. MgO's was about 3 eV too low, and that of an oxide of Al and Ti 1.5 eV too high. So a change in the barrier for electrons between insulators was no better than predicting none. "}, "run_times": ["r²SCAN and HSE06 on the channel's crystal (8 atoms): 8 s on 16 vCPUs (Intel Xeon).", "melt, quench and vibrations of the glass with PET-MAD, 6 runs (117 atoms): 1,742 to 2,036 s each on 4 vCPUs (AMD EPYC).", "r²SCAN relaxation of the glass in the DFT code, 6 runs (117 atoms): 76 to 155 s each on 16 vCPUs (AMD EPYC).", "levels of the glass in the DFT code, once with HSE06 and twice with dielectric-dependent PBE0, 6 runs (117 atoms): 183 to 351 s each on 16 vCPUs (AMD EPYC, Intel Xeon).", "melt and quench of the insulator on the channel with PET-MAD, 10 runs (284 atoms): 899 to 1,147 s each on 16 vCPUs (AMD EPYC, Intel Xeon).", "r²SCAN relaxation of the stack in the DFT code, 10 runs (380 atoms): 129 to 370 s each on 16 vCPUs (AMD EPYC, Intel Xeon)."]}